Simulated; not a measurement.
{"formula": "C8H4F3N", "space_group": "P2_1/c", "property": "orbital make-up of the electronic states", "method": {"name": "r²SCAN+rVV10, with Löwdin's projections of the states", "program": "our DFT code", "known_error": "In our tests on 61 crystals, our DFT code and VASP agreed within 0.05 eV on a centre and 1 point on a share nine times in ten, but another choice of orbitals often changes a share by 10 to 60% of itself, and typically moves a centre by 0.1 eV, or by 0.3 for an early metal's d and 0.7 for a metal's p."}, "notes": ["Our DFT code projects the states on free atoms' orbitals, made orthogonal by Löwdin's method, and our own script averages over energy, so counts and shares are approximate.", "A shell's centre is the mean energy of the middle 80% of its filled states, over all its element's atoms, and its marks are the means around their 10% and 90% points. Its count includes its share of the bonds, so a formally empty shell has one too.", "What a shell has below the lowest energy that is counted, as in the 2s bands of N, O and F, is left out, so its count can be short.", "Energies are from the valence-band top, and states are counted down to −12 eV. A shell may have gaps between its marks, so its centre is a mean and needn't be a level. Weight in a distant band can pull a mark far out, and the centre too.", "The shares of the highest filled and the lowest empty state are means over any states that are degenerate with them. Those within 0.3 eV can differ, since a flatter band nearby can outweigh that state.", "The rest of the states lies in shells that aren't named, such as most elements' outer s, or in no orbital, as between the atoms.", "The remaining notes are on the crystal's structure and ground state.", "In a crystal of molecules, the gap in r²SCAN+rVV10 was typically 35 to 45% narrower than by G₀W₀ in our tests."], "values": {"filled_shells": {"C 2p": {"electrons_per_atom": 2.6, "centre_eV": -4.3, "lower_mark_eV": -9.0, "upper_mark_eV": -0.5}, "H 1s": {"electrons_per_atom": 0.7, "centre_eV": -5.11, "lower_mark_eV": -9.0, "upper_mark_eV": -2.5}, "N 2p": {"electrons_per_atom": 3.5, "centre_eV": -2.4, "lower_mark_eV": -3.6, "upper_mark_eV": -1.0}, "F 2p": {"electrons_per_atom": 5.2, "centre_eV": -5.2, "lower_mark_eV": -8.8, "upper_mark_eV": -3.3}}, "shares_within_0.3_eV_of_the_valence_band_top_percent": {"C 2p": 85, "N 2p": 12, "F 2p": 2, "the rest": 1}, "shares_within_0.3_eV_of_the_conduction_band_bottom_percent": {"C 2p": 79, "N 2p": 15, "F 2p": 2, "the rest": 3}, "shares_of_the_highest_filled_state_percent": {"C 2p": 82, "N 2p": 15, "F 2p": 3, "the rest": 1}, "shares_of_the_lowest_empty_state_percent": {"C 2p": 78, "N 2p": 16, "F 2p": 2, "the rest": 4}}, "structure": {"cell": {"a": 7.926, "b": 5.893, "c": 15.403, "beta": 109.05}, "sites": [["C", "4e", 0.1589, 0.2392, 0.071], ["C", "4e", 0.1654, 0.1869, 0.4162], ["C", "4e", 0.2034, 0.1166, 0.5075], ["C", "4e", 0.2115, 0.0487, 0.3549], ["C", "4e", 0.2838, 0.5937, 0.037], ["C", "4e", 0.2931, 0.6593, 0.8847], ["C", "4e", 0.3274, 0.7315, 0.9747], ["C", "4e", 0.3415, 0.6936, 0.317], ["H", "4e", 0.0982, 0.1528, 0.894], ["H", "4e", 0.1837, 0.1012, 0.2842], ["H", "4e", 0.3106, 0.6482, 0.1074], ["H", "4e", 0.3877, 0.6049, 0.4966], ["N", "4e", 0.1241, 0.1209, 0.1226], ["F", "4e", 0.1957, 0.6113, 0.2517], ["F", "4e", 0.4359, 0.6915, 0.7728], ["F", "4e", 0.4404, 0.5131, 0.3572]], "relaxed_in": "r²SCAN+rVV10", "starting_structure": "a measured one from the Crystallography Open Database"}, "ground_state": {"method": "r²SCAN+rVV10", "program": "our DFT code", "energy_above_hull_meV_per_atom": 314, "magnetic_order": "none"}, "notes_on_the_results": {"notes": ["The remaining notes are on the crystal's structure and ground state.", "Its volume ends 7% smaller than in the measured structure from which it began. The calculation leaves out thermal and zero-point expansion."]}, "run_times": {"this_property": ["Our DFT code, r²SCAN+rVV10 single point with density of states (64 atoms, 60 k-points, 280-point k-mesh for the density of states): 84 s on 16 vCPUs (AMD EPYC)."]}}